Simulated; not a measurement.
{"formula": "Nb13V3", "space_group": "Amm2", "property": "orbital make-up of the electronic states", "method": {"name": "r²SCAN, with Löwdin's projections of the states", "program": "our DFT code", "known_error": "In our tests on 61 crystals, our DFT code and VASP agreed within 0.05 eV on a centre and 1 point on a share nine times in ten, but another choice of orbitals often changes a share by 10 to 60% of itself, and typically moves a centre by 0.1 eV, or by 0.3 for an early metal's d and 0.7 for a metal's p."}, "notes": ["Our DFT code projects the states on free atoms' orbitals, made orthogonal by Löwdin's method, and our own script averages over energy, so counts and shares are approximate.", "A shell's centre is the mean energy of the middle 80% of its filled states, over all its element's atoms, and its marks are the means around their 10% and 90% points. Its count includes its share of the bonds, so a formally empty shell has one too.", "Energies are from the Fermi level, and states are counted down to −17 eV. A shell may have gaps between its marks, so its centre is a mean and needn't be a level. Weight in a distant band can pull a mark far out, and the centre too.", "Densities of states are of both spins, and are converged to about 5%, except beside narrow peaks and in dips. Those at the Fermi level are averaged over about 0.1 eV, so beside a steep edge they take in its tail.", "The rest of the states lies in shells that aren't named, such as most elements' outer s, or in no orbital, as between the atoms. Most metals' empty p shells aren't projected on, so their neighbours' counts and shares take in part of that weight.", "The remaining notes are on the crystal's structure and ground state.", "r²SCAN can give a metal moments that are too large, or that the real one lacks, and can choose the wrong order."], "values": {"filled_shells": {"Nb 4d": {"electrons_per_atom": 4.3, "centre_eV": -1.74, "lower_mark_eV": -3.3, "upper_mark_eV": -0.4}, "V 3d": {"electrons_per_atom": 3.8, "centre_eV": -1.37, "lower_mark_eV": -2.8, "upper_mark_eV": -0.4}}, "states_at_the_fermi_level_per_eV_per_atom": 1.02, "mean_states_per_eV_per_atom_in_ranges_from_the_fermi_level": {"−1.5 to 0 eV": 1.47, "−0.3 to 0 eV": 1.17, "0 to 0.3 eV": 1.01, "0 to 1.5 eV": 0.71}, "shares_at_the_fermi_level_percent": {"Nb 4d": 70, "V 3d": 16, "the rest": 15}, "states_at_the_fermi_level_per_eV_per_atom_of_its_element": {"Nb 4d": 0.87, "V 3d": 0.84}}, "structure": {"cell": {"a": 6.539, "b": 9.248, "c": 9.209}, "sites": [["Nb", "2a", 0, 0, 0], ["Nb", "2a", 0, 0, 0.4899], ["Nb", "2b", 0.5, 0, -0.0038], ["Nb", "4c", 0.2518, 0, 0.7429], ["Nb", "4d", 0, 0.2476, 0.2449], ["Nb", "4e", 0.5, 0.2469, 0.2447], ["Nb", "8f", 0.2519, 0.2486, 0.4949], ["V", "2b", 0.5, 0, 0.4947], ["V", "4c", 0.2508, 0, 0.2462]], "relaxed_in": "r²SCAN", "starting_structure": "a calculated one from the Alexandria database"}, "ground_state": {"method": "r²SCAN", "program": "our DFT code", "energy_above_hull_meV_per_atom": 35, "magnetic_order": "antiferromagnetic"}, "notes_on_the_results": {"notes": ["Within 1.5 eV of the Fermi level the density of states, per eV and atom and averaged over about 0.1 eV, is highest (1.70) at −0.45 eV. It stays above half of that from −1.88 to +0.47 eV, which reaches beyond those 1.5 eV. Within 1.5 eV of the Fermi level it is lowest (0.50) at +1.10 eV."]}, "run_times": {"this_property": ["Our DFT code, r²SCAN single point with density of states (32 atoms, 6×6×6 k-mesh, 10×10×10 k-mesh for the density of states, spin-polarised): 7.9 min on 16 vCPUs (AMD EPYC)."]}}